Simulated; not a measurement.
{"formula": "BP", "space_group": "F-43m", "property": "the optical frequencies, with the atoms that move in each", "method": {"name": "lattice dynamics at Γ, starting from the crystal as relaxed in optB86b-vdW", "program": "VASP 6.6.1", "run_in": "optB86b-vdW", "as_run": ["VASP calculated the vibrations at Γ from displacements in optB86b-vdW, for the relaxed crystal."], "in_general": "The harmonic frequencies at the zone centre of the primitive cell are calculated in the ground state's own method and magnetic order, for a metal or an insulator. They leave out the longitudinal shift, anharmonicity and the rest of the zone, so they can't show that a crystal is stable. Against 15 or more crystals' measurements, r²SCAN's and HSE06's highest frequency was typically 2 or 3% off, more if soft. Our DFT code gives the force constants, or VASP the forces on displaced atoms, from which our own scripts take them. The scripts impose the crystal's symmetry and the acoustic sum rule, and find the modes."}, "notes": ["VASP calculated the vibrations at Γ from displacements in optB86b-vdW, for the relaxed crystal."], "values": {"lowest_optical_vibration_at_Γ_in_cm⁻¹": 801, "highest_vibration_at_Γ_without_the_longitudinal_shift_in_cm⁻¹": 801}, "structure": {"cell": {"a": 4.545}, "sites": [["B", "4a", 0, 0, 0], ["P", "4c", 0.25, 0.25, 0.25]], "relaxed_in": "optB86b-vdW", "starting_structure": "a measured one from the Crystallography Open Database"}, "notes_on_the_results": {"notes": ["Optical vibrations at Γ in cm⁻¹: 801 (×3). Its kinetic energy is 74% B and 26% P. In a polar crystal these are the transverse frequencies.", "Each element's frequency in cm⁻¹, if one of its atoms moved in every primitive cell, all in step, with the other atoms held, as a root mean square over sites and directions: B 689 and P 407. That leaves out the forces between an atom and its own copies, the nearest 3.2 Å away, so an atom that moved alone could be far faster. The root mean square of all the frequencies at Γ, with the three acoustic ones as zero, is 566 cm⁻¹."]}, "run_times": {"this_calculation": ["VASP, optB86b-vdW forces in one displaced cell for Γ phonons, 2 runs (2 atoms, 7×7×7 k-mesh): 12 to 18 s each on 16 vCPUs."]}}